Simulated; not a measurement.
{"formula": "Sc2Ru3Ir", "space_group": "P6_3/mmc", "property": "electric field gradients and quadrupole couplings", "method": {"name": "r²SCAN", "program": "dft", "known_error": "These runs use's own PAW data, which differ from the ground state's."}, "notes": ["The gradients are for atoms at rest. Vzz is the tensor's principal value of largest size. A coupling is the size of eQVzz/h, for the isotope's tabulated quadrupole moment Q (Stone, IAEA, INDC(NDS)-0833, 2021).", "Spin–orbit coupling is left out, which can move the gradients at and beside Ir. In our tests it moved some heavy elements' by next to nothing, and Bi's in Bi₂Se₃ by over half."], "caution": "Some of these results are doubtful; see the notes after them.", "structure": {"cell": {"a": 5.077, "c": 8.711}, "sites": [["Sc", "4f", "1/3", "2/3", 0.0709], ["Ru", "6h", 0.828, 0.656, 0.25], ["Ir", "2a", 0, 0, 0]], "relaxed_in": "r²SCAN", "starting_structure": "a guess, made by putting other elements into a known structure and scaling its cell"}, "values": {"sites": {"Sc": {"Vzz_1e21_V_per_m2": 0.09, "asymmetry": 0.0, "isotope": "45Sc", "quadrupole_coupling_size_MHz": 0.498, "highest_NQR_line_MHz": 0.107}, "Ru": {"Vzz_1e21_V_per_m2": 1.63, "asymmetry": 0.36, "isotope": "101Ru", "quadrupole_coupling_size_MHz": 18.2, "highest_NQR_line_MHz": 5.33}, "Ir": {"Vzz_1e21_V_per_m2": -16.0, "asymmetry": 0.0, "Vzz_axis": "along c", "isotope": "191Ir", "quadrupole_coupling_size_MHz": 316, "highest_NQR_line_MHz": 158}}}, "ground_state": {"method": "r²SCAN", "program": "dft", "energy_above_hull_meV_per_atom": 51, "magnetic_order": "none"}, "notes_on_the_results": {"notes": ["By Löwdin's projections in the DFT code, Ir's d orbitals hold 7.96 electrons, and dxy + dx²−y² − (dxz + dyz)/2 − dz² is +0.17, with z along the axis of Vzz. These counts move charge from anions to cations, so they compare only between sites with like neighbours, and to about 0.03 electron. A positive imbalance makes Vzz more positive, but uneven p orbitals, which aren't counted, often outweigh it.", "The gradient at Ir is less sure than the known error says.", "At Sc and Ru, a coarser mesh of k-points may change the gradient by up to a quarter, or by 0.04 × 10²¹ V/m² where it is small."]}, "run_times": {"this_property": ["r²SCAN single point with electric field gradients (12 atoms, 1,352 k-points): 67 s on 4 vCPUs (Intel Xeon).", "r²SCAN single point with electric field gradients on a coarser k-mesh as a check (12 atoms, 600 k-points): 41 s on 4 vCPUs (Intel Xeon).", "r²SCAN single point (12 atoms, 600 k-points): 17 s on 4 vCPUs (AMD EPYC).", "Together these used 8.3 vCPU-minutes."]}}